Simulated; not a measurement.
{"formula": "MgAgAuGa", "space_group": "F-43m", "property": "plasma frequency and Fermi velocity", "method": {"name": "r²SCAN", "program": "The DFT code and BoltzTraP2 26.3.1", "known_error": "In our tests on 28 metals, its plasma frequencies missed the measured ones by 13% in the median and were mostly too high, most of all in the magnets Fe and FeSn, at 1.7 and 2.6 times the measured."}, "notes": ["BoltzTraP2 interpolated the bands from 104 irreducible k-points. The sums over the Fermi surface are at 300 K, without spin–orbit coupling. The plasma frequency is Drude's, unscreened. All electrons are taken to have one mean free path λ, which isn't calculated. Correlations that make electrons heavier are left out."], "structure": {"cell": {"a": 6.465}, "sites": [["Mg", "4a", 0, 0, 0], ["Ag", "4c", 0.25, 0.25, 0.25], ["Au", "4d", 0.75, 0.75, 0.75], ["Ga", "4b", 0.5, 0.5, 0.5]], "relaxed_in": "r²SCAN", "starting_structure": "a calculated one from the Alexandria database"}, "values": {"plasma_frequency_eV": 7.61, "rms_fermi_velocity_1e5_m_per_s": 13.3, "resistivity_times_mean_free_path_1e-16_ohm_m2": 11.5}, "ground_state": {"method": "r²SCAN", "program": "dft", "energy_above_hull_meV_per_atom": 65, "magnetic_order": "none"}, "notes_on_the_results": {"notes": ["On their own k-mesh, these sums have 0.21 states per eV and atom at the Fermi level."]}, "run_times": {"this_property": ["r²SCAN single point with band energies, 3 runs (4 atoms, 9×9×9 k-mesh): from 8 s (bands at 47 k-points) to 21 s (bands at 320 k-points) on 4 vCPUs (AMD EPYC), summing to 39 s.", "BoltzTraP2, band interpolation and Boltzmann transport, 2 runs (4 atoms, 4 bands): 7 s (47 irreducible k-points) and 8 s (104 irreducible k-points) on 4 vCPUs (AMD EPYC).", "Together these used 3.6 vCPU-minutes."]}}